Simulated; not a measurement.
{"formula": "TaNb2O7F", "space_group": "Cmmm", "property": "band gap", "method": {"name": "HSE06, without phonons or spin–orbit coupling, but for the values that name the coupling", "program": "dft", "known_error": "In our tests on 25 oxides of early transition metals to which it gave 2 to 4 eV, HSE06 missed the measured gap, mostly an edge of absorption, by 0.4 eV on average, and was usually too wide."}, "notes": ["HSE06's band edges were sought on its k-mesh, at points where the ground state's bands lie at or near their edges, and where its own levels pointed to a narrower gap. So a place that symmetry doesn't fix is usually taken from those bands, and is only rough.", "The change that spin–orbit coupling makes to the gap is from HSE06 made self-consistent with it.", "Coordinates of k are in the reciprocal axes of the conventional cell."], "values": {"band_gap_eV": 3.21, "gap_type": "indirect", "valence_top_at": "zone-boundary point k = (0, 1, 0.5)", "conduction_bottom_at": "near k = (0.31, 0.98, 0)", "least_direct_gap_eV": 3.88, "least_direct_gap_at": "zone-boundary point k = (0.5, 0.5, 0)", "band_gap_with_spin_orbit_eV": 3.21, "least_direct_gap_with_spin_orbit_eV": 3.87}, "structure": {"cell": {"a": 6.454, "b": 10.718, "c": 3.841}, "sites": [["Ta", "2a", 0, 0, 0], ["Nb", "4i", 0, 0.3018, 0], ["O", "2d", 0, 0, 0.5], ["O", "4j", 0, 0.315, 0.5], ["O", "8p", 0.1911, 0.1461, 0], ["F", "2b", 0.5, 0, 0]], "relaxed_in": "r²SCAN", "starting_structure": "a calculated one, made by putting other elements into a structure from the Materials Project or the Crystallography Open Database and relaxing it with the learned potential PET-OMat"}, "ground_state": {"method": "r²SCAN", "program": "dft", "energy_above_hull_meV_per_atom": 9, "band_gap_eV": 2.27, "band_gap_with_spin_orbit_eV": 2.26, "magnetic_order": "none"}, "run_times": {"this_property": ["HSE06 single point with band energies, 2 runs (11 atoms): 10 s (45 k-points, bands at 3 k-points) and 18 s (90 k-points, bands at 7 k-points) on 16 vCPUs (AMD EPYC).", "HSE06+SOC single point with band energies (11 atoms, 45 k-points, bands at 3 k-points): 57 s on 16 vCPUs (AMD EPYC).", "Together these used 23 vCPU-minutes."]}}